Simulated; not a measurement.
{"formula": "BeAl2SiN4", "space_group": "I-42m", "property": "point defect", "of": {"defect": "Be on Al's site"}, "method": {"name": "r²SCAN supercell at one k-point, searched from several starting structures in PBEsol, corrected for its size, and set against HSE06's band edges", "program": "VASP 6.6.1, with our DFT code for the band edges and the permittivity, and pydefect 0.10.1 for the correction", "known_error": "This sort of defect wasn't checked systematically, but donors' levels deeper than 0.1 eV were 0.4 eV from measured ones on average, and anion vacancies' 0.6 eV, and localised holes were up to 0.8 eV too deep; formation energies were 0.5 eV off for Schottky and Frenkel pairs, nearly all in halides, and a like calculation of neutral oxygen vacancies was 0.8 eV off."}, "notes": ["Charges from +1 to −1 were calculated, in a supercell of 96 atoms whose images lie 9.9 Å apart. There, at one mean-value k-point, away from Γ, VASP relaxed ten defect structures with PBEsol, and then, with r²SCAN, the best at each charge that the defect held. A relaxation stops, often at its first step in the second functional, once it is predicted to gain under 4 meV more in the first or 8 meV in the second, and that gain is counted. One that runs out of steps may have up to 50 meV left. The size correction (after Kumagai and Oba) uses a static permittivity of 8.1 to 8.8 by axis.", "Aligned by the mean electrostatic potential, HSE06's valence-band top lies 0.69 eV below r²SCAN's, and its conduction-band bottom 0.03 eV below r²SCAN's, whose gap is 4.03 eV with the supercell's settings. Unless it is said below, a deep level stays put while those edges move, so its depth changes by that edge's shift.", "The remaining notes are on the crystal's structure and ground state.", "The gap in r²SCAN is typically 20 to 30% too narrow, by our tests."], "caution": "Some of these results are doubtful; see the notes after them.", "values": {"host_band_gap_eV": 4.69, "stable_charges": [0, -1], "further_charges_may_be_stable": true, "transition_levels": [{"charges": "0/-1", "above_valence_band_eV": 1.42, "below_conduction_band_eV": 3.27, "kind": "hole localised at the defect"}], "formation_energy_with_fermi_level_at_valence_band_top_eV": {"0": 2.09, "-1": 3.51}, "formation_energy_with_fermi_level_in_mid_gap_eV": 1.16, "growth_for_these_energies": {"favours_the_defect": "most", "chemical_potentials_from_elements_at_0_K_eV": {"Be": -1.34, "Al": -2.23}, "in_equilibrium_with": ["the phases into which the crystal would decompose, in its place", "N₂ gas at 1000 K and 1 bar", "solid AlN from the Materials Project", "solid Be₃N₂ from the Materials Project"]}, "opposite_growth": {"chemical_potentials_from_elements_at_0_K_eV": {"Be": -1.11, "Al": -1.02}, "in_equilibrium_with": ["the phases into which the crystal would decompose, in its place", "elemental Si", "solid AlN from the Materials Project", "solid BeSiN₂ from the Materials Project", "solid Si₃N₄ from the Materials Project"], "adds_to_formation_energy_eV": 0.98}, "unpaired_electrons": {"0": 1, "-1": 0}, "capture_of_a_carrier": {"charge_before": 0, "captures": "electron", "zero_phonon_line_eV": 3.27, "relaxation_energy_eV": 1.15, "mean_phonon_energy_meV": 75, "huang_rhys_factor": 15.4, "classical_barrier_to_nonradiative_capture_eV": 0.97, "emission_peak_if_radiative_eV": 2.12, "emission_width_at_300_K_eV": 0.73}}, "structure": {"cell": {"a": 4.22, "c": 8.446}, "sites": [["Be", "2a", 0, 0, 0], ["Al", "4d", 0, 0.5, 0.25], ["Si", "2b", 0, 0, 0.5], ["N", "8i", 0.2435, 0.2435, 0.3831]], "relaxed_in": "r²SCAN", "starting_structure": "a calculated one from the Alexandria database"}, "ground_state": {"method": "r²SCAN", "program": "our DFT code", "energy_above_hull_meV_per_atom": 50, "magnetic_order": "none"}, "notes_on_the_results": {"notes": ["At the level (0/−1) the hole is localised on a single N (one with 1 Al, 2 Be and 1 Si neighbours). Its energy is taken from the orbital that it empties, in the distorted cell with that orbital filled, since r²SCAN would spread it out, and moves with the valence-band top from r²SCAN to HSE06. It isn't known whether the defect can turn positive, since no starting structure put a second hole into the first one's distortion.", "At a charge of −1, it has 4 N at 1.79 Å, where Al had 4 N at 1.87 Å. At a charge of 0 the defect has the localised hole. 64% of its orbital is on one N. The N's bond to Si, of 1.74 Å, lengthens by 0.03 Å, its 2 bonds to Be, of 1.79 Å, change by between −0.01 and +0.52 Å, and its bond to Al, of 1.85 Å, lengthens by 0.03 Å. The N moves 0.27 Å relative to those neighbours.", "These energies put the crystal 50 meV per atom above its competing phases of other formulas, so it is taken as level with them, which narrows the chemical potentials' range or fixes them.", "At a charge of 0 the defect can capture an electron from the conduction-band bottom, which frees 3.27 eV. The atoms then move, by 1.5 amu^½ Å in mass-weighted distance, and give 1.15 eV to phonons, so the emission peaks at 2.12 eV. Of that relaxation, 0.23 eV is the correction for the cell's size, mostly for the ions' polarisation beyond it. The motion and its forces are only those within the cell. By the forces that set off that motion, the phonons' mean energy is 75 meV, and so the Huang–Rhys factor is 15. That makes the band 0.69 eV wide at half its height in the cold, and 0.73 eV at 300 K. The two states' parabolas cross 0.97 eV up, which is the classical barrier to capture without light. Any error in HSE06's gap passes into these energies. Stiff modes rule the phonons' mean energy, so the Huang–Rhys factor is a lower bound. In our tests in GaN, this method's emission peaks were 0.15 to 0.9 eV too low.", "By this method a hole also traps itself in the perfect crystal, by 0.34 eV, so no more than the rest of its depth binds it to the defect.", "N₂ is taken as no richer than at 1000 K and 1 bar, and all else is at 0 K. With the Fermi level less than 1.18 eV below the conduction-band bottom its energy is below zero, so it would form until it had pushed the Fermi level back. No growth is in equilibrium with so unstable a crystal. Its own atoms' chemical potentials are on average 0.05 eV higher than those that are used, and one element's may be many times that, which would shift the formation energies, but not the levels.", "Only the nearest neighbours are listed, so longer bonds may be left out. HSE06 often makes so wide a gap too narrow, by a few tenths of an eV or, in the widest, by over 2 eV, so levels may lie further from one edge or both than is given, and one just inside the true gap may be missed. The edges' error also passes into the formation energies of charged states, and of those with a shallow or localised carrier."]}, "run_times": {"this_property": ["Our DFT code, r²SCAN single point (8 atoms, 128 k-points): 5 s on 4 vCPUs (Intel Xeon 6975P-C).", "Our DFT code, HSE06 single point with band energies (8 atoms, 75 k-points, bands at 1 k-point): 6 s on 16 vCPUs (Intel Xeon Platinum 8488C).", "Our DFT code, r²SCAN single point with band energies (8 atoms, 245 k-points, bands at 4 k-points): 7 s on 4 vCPUs (Intel Xeon Platinum 8259CL).", "Our DFT code, r²SCAN DFPT Γ-point phonons, permittivity and Born charges with their ground state (8 atoms, 128 k-points, further k-points of its own for the field's response): 20 s on 4 vCPUs (Intel Xeon Platinum 8124M).", "pydefect, finite-size charge corrections, 16 runs: 2 to 5 s each on 4 vCPUs, summing to 42 s.", "Its runs, timed or not, include those on the perfect crystal, and any on an element, but not those behind its hull of competing phases."]}}